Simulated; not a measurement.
{"film": "organosilicate glass (SiCOH) with one methyl group to three Si", "guest": "Pt", "charge": "0", "method": "Plane-wave PAW DFT in our DFT code, at Γ, in fixed periodic cells with one added atom of the guest. Many starts were proposed by a learned potential, and r²SCAN found every structure here, with a cutoff of 330 eV, coarse grids and a held total spin. Energies are single points at those structures, with a free spin and the program's search for lower electronic states, in r²SCAN, r²SCAN+rVV10 and PBEsol at 570 eV, and in HSE06 and DD-PBE0 at 510 eV. (The cutoffs are smooth, and the program's warnings quote their upper ends, 10% higher.) Another method may prefer another site, spin or path than r²SCAN's. DD-PBE0 is PBE0 with 1/ε∞ of exact exchange, here 0.48. A full shell with a wide gap was tested for a magnetic state only in r²SCAN. There is no spin–orbit coupling, and no thermal or zero-point term. A cell's highest filled and lowest empty Kohn–Sham levels are given where they lie at the guest, shifted for its images, which can put them outside the gap.", "cells": "The film is modelled by 5 periodic cells, with no surface, which were chosen from 12 for a low energy and a wide gap. Each was built from chosen groups, with no dangling bond, by Wooten, Winer and Weaire's bond switching on our own rough springs, at a chosen 1.72 g/cm³, so its chemistry is assumed, and a deposited film has more defects. The learned potential PET-MAD-S 1.6 then relaxed each, with or without a brief anneal, and kept whichever of 60 or more local disturbances lowered it, and r²SCAN+rVV10 relaxed it to zero stress. This record uses 3 of them.", "check_against_measurements": "This film and charge haven't been checked. In the method's main check, which it missed, singly charged ions' barriers in SiO₂ and As₂Se₃ were about a quarter too low. Six looser comparisons were from 56% too low to 31% too high, and four disputed or doubtful measurements were missed by factors of 2 to 9.", "known_errors": "Cells' barriers scatter by a median 21% of their mean. A missed chain leaves a barrier too high, and a missed site too low. Searched twice as hard from another seed, 11 barriers under 2.8 eV moved by a mean of 7% (37% at worst). Higher ones are usually too high: 11 moved by a mean of 12% (39% at worst), mostly downwards. The RPA, at r²SCAN's structures, differed from 113 full shells' barriers by a mean of 4%, and VASP's r²SCAN from 14 barriers by 1%. In cells four times as large, 9 barriers at charge +1 moved by a mean of 1.4%, and 3 other saddles weren't found again. Real films have rarer and deeper traps, and other defects, than a few small cells do.", "film_alone": {"atoms_in_a_cell": {"Si": 30, "C": 10, "O": 55, "H": 30}, "density_g_per_cm3": 1.79, "r²SCAN_permittivity_at_Γ_as_a_median_of_three_cells": {"static": 3.27, "optical": 2.07}, "gap_at_Γ_eV": {"r²SCAN": 6.36, "r²SCAN+rVV10": 6.22, "PBEsol": 5.68, "HSE06": 7.25, "DD-PBE0": 10.12}}, "definitions": "A cell's barrier is the highest top on the lowest chain of hops found that takes the guest from its lowest site to a site at least 10 Å away, and counts from the lowest site. The search, in r²SCAN, pulled the guest from the low sites in many directions, ran elastic bands between some of them, converged the saddles that mattered, and relaxed to both sides of each. The other methods were run only at the first site and r²SCAN's one or two highest tops, so they can miss their own highest. It's that atom's own barrier, with no field and no other defect. The charge is the whole cell's, and the barrier has no correction for its images. The film's strain energy is that of its atoms as they stand, with the guest taken away, over the untouched film. Its lasting change compares the last site with the first, each emptied and relaxed. Two of the film's atoms count as bonded up to 0.33 Å over their covalent radii's sum, unless both are Si, Ge, B or P and they share two or more N, O or C neighbours. A bond is listed as broken or made only if their distance also changes by over 0.5 Å, and a metal's contacts with metals, Si or Ge aren't listed.", "this_charge's_mean_energy_over_the_stablest_at_mid-gap_eV": {"r²SCAN": 0.0, "HSE06": 0.0}, "mean_barrier_eV": {"r²SCAN": 1.9, "r²SCAN+rVV10": 1.92, "PBEsol": 1.68, "HSE06": 1.74, "DD-PBE0": 1.72}, "methods_spread_percent_of_r²SCAN's": 13, "methods_agree_on_the_cells'_order": true, "rates": {"about": "log₁₀ of the rate a second of such a move, from each method's mean barrier, with an assumed prefactor of 10¹³ a second, no field, and the film and the charge unchanged. An error of 0.2 eV is 1.5 powers of ten at 400 °C.", "100 °C": {"r²SCAN": -12.7, "r²SCAN+rVV10": -12.9, "PBEsol": -9.7, "HSE06": -10.5, "DD-PBE0": -10.2, "r²SCAN's_slowest_and_fastest_cells": [-19.9, -9.1]}, "400 °C": {"r²SCAN": -1.2, "r²SCAN+rVV10": -1.4, "PBEsol": 0.4, "HSE06": 0.0, "DD-PBE0": 0.1, "r²SCAN's_slowest_and_fastest_cells": [-5.2, 0.7]}}, "by_cell": {"cell 1": {"search": "9 paths that a learned potential proposed, 252 pulls (25 of them drawing together atoms of the film that had lost a bond) and 18 bands met 195 sites and 36 converged saddles, in 14,669 force calls, of which the last 3,963 gained little or nothing.", "barrier_eV": {"r²SCAN": 1.64, "r²SCAN+rVV10": 1.66, "PBEsol": 1.39, "HSE06": 1.49, "DD-PBE0": 1.52}, "r²SCAN": {"lowest_site": {"film's_bonds_changed": {"broken": {"Si–C": 1}}, "neighbours_Å": "H 1.93, C 2.00, Si 2.23, O 2.56", "guest's_Bader_charge_e": -0.57, "cell's_moment_μB": 0, "highest_filled_level": {"over_the_film's_valence_edge_eV": 1.85, "share_on_the_guest": 0.82}, "lowest_empty_level": {"over_the_film's_valence_edge_eV": 5.98, "share_on_the_guest": 0.3}, "film's_strain_energy_eV": 4.13, "atoms_within_3.6_Å_of_the_guest_xyz": "H -0.72 -1.65 0.70; C 0.88 1.73 -0.45; Si 0.16 0.50 2.17; C -0.85 -2.35 -0.18; H 1.27 1.58 -1.47; O -0.97 -0.40 -2.34; H 0.14 2.54 -0.46; H 1.71 2.01 0.20; H 0.08 -2.88 -0.34; Si -1.64 -1.79 -1.76; O -1.18 -0.09 2.91; O 0.24 2.10 2.50; O 1.39 -0.20 2.99; H -1.57 -3.05 0.27; O -2.61 1.57 -1.81; Si -1.72 0.92 -2.97"}, "highest_top": {"distance_from_the_lowest_site_Å": 6.4, "film's_bonds_changed_since_then": {"made": {"Si–C": 1}}, "neighbours_Å": "H 1.56, H 1.77", "guest's_Bader_charge_e": -0.05, "cell's_moment_μB": 0, "highest_filled_level": {"over_the_film's_valence_edge_eV": 2.01, "share_on_the_guest": 0.8}, "film's_strain_energy_eV": 2.4, "atoms_within_3.6_Å_of_the_guest_xyz": "H 0.87 -0.87 0.96; H -0.08 0.50 -1.70; C 0.62 0.16 2.01; C -1.14 0.04 -1.94; H -0.07 1.01 2.13; Si -2.07 -1.33 -1.07; H 1.64 0.54 2.09; H -1.80 0.90 -2.08; O -2.79 -1.10 0.36; H -0.89 -0.36 -2.92; O -1.29 -2.75 -1.01; H -0.81 3.13 0.87; H -1.92 2.76 -0.45; Si 0.31 -1.03 3.40; O -2.81 0.95 2.01"}, "hops": [{"top_eV": 0.73, "top_is": "the highest point of a pull or a band, as no saddle converged", "neighbours_at_the_top_Å": "C 1.99, Si 2.21, O 2.49", "next_site_eV": 0.38, "neighbours_there_Å": "C 2.00, Si 2.21, O 2.57", "guest_moves_Å": 1.5, "film's_largest_move_Å": 2.1}, {"top_eV": 1.34, "neighbours_at_the_top_Å": "C 2.10, C 2.12, Si 2.24, Si 2.30", "next_site_eV": 0.38, "neighbours_there_Å": "C 2.00, H 2.15, Si 2.21", "guest_moves_Å": 3.4, "film's_largest_move_Å": 2.4, "lesser_sites_passed": 2}, {"top_eV": 1.64, "neighbours_at_the_top_Å": "H 1.56, H 1.77", "next_site_eV": 0.82, "neighbours_there_Å": "H 1.52, H 1.81, C 2.01, O 2.47", "guest_moves_Å": 3.4, "film's_largest_move_Å": 1.9, "lesser_sites_passed": 3}, {"top_eV": 1.25, "neighbours_at_the_top_Å": "H 1.51, C 1.99, O 2.36", "next_site_eV": 0.82, "neighbours_there_Å": "H 1.52, H 1.88, C 2.01, O 2.39", "guest_moves_Å": 1.6, "film's_largest_move_Å": 2.5}, {"top_eV": 1.1, "neighbours_at_the_top_Å": "H 1.52, C 1.99, O 2.43", "next_site_eV": 0.83, "neighbours_there_Å": "H 1.52, C 2.00, O 2.31, O 2.43", "guest_moves_Å": 1.6, "film's_largest_move_Å": 2.7}, {"top_eV": 1.21, "neighbours_at_the_top_Å": "H 1.51, C 2.00", "next_site_eV": 1.15, "neighbours_there_Å": "H 1.51, C 2.02, H 2.07", "guest_moves_Å": 2.2, "film's_largest_move_Å": 2.3}], "film's_bonds_changed_at_the_end": {"broken": {"C–H": 1}, "made": {"Si–C": 1}}, "lasting_change_in_the_film_eV": 0.0}}, "cell 2": {"search": "12 paths that a learned potential proposed, 291 pulls (31 of them drawing together atoms of the film that had lost a bond) and 23 bands met 189 sites and 54 converged saddles, in 15,029 force calls, of which the last 4,392 gained little or nothing.", "barrier_eV": {"r²SCAN": 1.64, "r²SCAN+rVV10": 1.7, "PBEsol": 1.34, "HSE06": 1.42, "DD-PBE0": 1.4}, "r²SCAN": {"lowest_site": {"film's_bonds_changed": {"broken": {"Si–C": 1}}, "neighbours_Å": "C 2.00, Si 2.22, O 2.38", "guest's_Bader_charge_e": -0.58, "cell's_moment_μB": 0, "highest_filled_level": {"over_the_film's_valence_edge_eV": 2.0, "share_on_the_guest": 0.81}, "lowest_empty_level": {"over_the_film's_valence_edge_eV": 5.78, "share_on_the_guest": 0.37}, "film's_strain_energy_eV": 4.08, "atoms_within_3.6_Å_of_the_guest_xyz": "C -1.97 0.33 0.09; Si 0.37 2.17 0.28; O 2.17 -0.97 -0.04; H -2.41 -0.66 -0.04; H -2.27 0.73 1.06; H -2.34 1.00 -0.69; H 0.20 -1.46 -2.50; H -0.26 -0.29 2.91; O 1.16 2.36 1.71; O 1.31 2.73 -0.93; H 0.15 -2.88 -1.44; C 0.76 -2.32 -2.15; Si 2.39 -1.85 -1.44; O -0.89 3.22 0.32; Si 3.33 -0.15 0.81; Si 1.61 1.30 2.87; O 2.73 0.27 2.24; H -0.01 -3.16 1.61; H -2.30 -0.34 -2.71"}, "highest_top": {"distance_from_the_lowest_site_Å": 2.0, "film's_bonds_changed_since_then": {"made": {"Si–C": 1}}, "neighbours_Å": "H 1.56, H 1.80", "guest's_Bader_charge_e": -0.07, "cell's_moment_μB": 0, "highest_filled_level": {"over_the_film's_valence_edge_eV": 2.47, "share_on_the_guest": 0.78}, "film's_strain_energy_eV": 2.0, "atoms_within_3.6_Å_of_the_guest_xyz": "H 0.89 1.10 -0.64; H 0.77 -1.62 0.21; C -0.28 1.99 -0.69; C 0.03 -2.12 0.97; H -1.02 2.19 0.11; H -1.03 -2.09 0.68; H 0.88 0.87 2.19; H -0.80 1.91 -1.64; H 0.18 -1.76 1.99; H 0.97 -0.99 -2.51; O 3.29 0.53 -0.98; C 1.38 1.59 2.86"}, "hops": [{"top_eV": 1.64, "neighbours_at_the_top_Å": "H 1.56, H 1.80", "next_site_eV": 0.51, "neighbours_there_Å": "H 1.52, C 2.02, O 2.29, O 2.38", "guest_moves_Å": 4.6, "film's_largest_move_Å": 2.0, "lesser_sites_passed": 9}, {"top_eV": 1.47, "neighbours_at_the_top_Å": "H 1.50, H 1.51, C 2.13, C 2.13", "next_site_eV": 0.5, "neighbours_there_Å": "H 1.51, C 2.00, O 2.31", "guest_moves_Å": 3.0, "film's_largest_move_Å": 3.0, "lesser_sites_passed": 2}, {"top_eV": 1.49, "neighbours_at_the_top_Å": "H 1.57, H 1.72", "next_site_eV": 0.67, "neighbours_there_Å": "H 1.50, C 2.01, O 2.30", "guest_moves_Å": 2.7, "film's_largest_move_Å": 3.1, "lesser_sites_passed": 5}, {"top_eV": 1.32, "top_is": "the highest point of a pull or a band, as no saddle converged", "neighbours_at_the_top_Å": "H 1.51, C 2.09, O 2.21, O 2.55", "next_site_eV": 0.82, "neighbours_there_Å": "H 1.52, C 2.01, O 2.33", "guest_moves_Å": 3.1, "film's_largest_move_Å": 3.5, "lesser_sites_passed": 1}, {"top_eV": 1.47, "top_is": "the highest point of a pull or a band, as no saddle converged", "neighbours_at_the_top_Å": "H 1.51, C 1.99", "next_site_eV": 0.69, "neighbours_there_Å": "H 1.52, H 1.87, C 2.04, O 2.39", "guest_moves_Å": 1.4, "film's_largest_move_Å": 0.7}, {"top_eV": 1.53, "neighbours_at_the_top_Å": "H 1.59, H 1.72", "next_site_eV": 0.91, "neighbours_there_Å": "H 1.51, C 2.01, O 2.41", "guest_moves_Å": 4.9, "film's_largest_move_Å": 3.5, "lesser_sites_passed": 8}], "film's_bonds_changed_at_the_end": {"broken": {"C–H": 1}, "made": {"Si–C": 1}}, "lasting_change_in_the_film_eV": 0.0}}, "cell 3": {"search": "12 paths that a learned potential proposed, 326 pulls (34 of them drawing together atoms of the film that had lost a bond) and 19 bands met 229 sites and 63 converged saddles, in 17,137 force calls, of which the last 4,581 gained little or nothing.", "barrier_eV": {"r²SCAN": 2.43, "r²SCAN+rVV10": 2.4, "PBEsol": 2.32, "HSE06": 2.31, "DD-PBE0": 2.24}, "r²SCAN": {"lowest_site": {"film's_bonds_changed": {"broken": {"Si–C": 1}}, "neighbours_Å": "C 2.00, Si 2.21, O 2.30", "guest's_Bader_charge_e": -0.55, "cell's_moment_μB": 0, "highest_filled_level": {"over_the_film's_valence_edge_eV": 2.23, "share_on_the_guest": 0.82}, "lowest_empty_level": {"over_the_film's_valence_edge_eV": 5.97, "share_on_the_guest": 0.4}, "film's_strain_energy_eV": 3.9, "atoms_within_3.6_Å_of_the_guest_xyz": "C -1.70 0.98 -0.35; Si -0.89 -0.65 1.91; O 2.04 -1.05 -0.13; H -1.62 1.29 -1.41; H -1.80 1.87 0.27; H -2.61 0.38 -0.25; Si 1.64 -2.64 -0.17; O -2.07 -1.78 1.66; O -1.50 0.58 2.78; O 0.58 -2.87 -1.36; O 0.16 -1.41 2.94; H 1.24 2.20 2.09; Si 3.41 -0.16 0.24; O 3.13 1.35 -0.29; H -0.40 2.84 2.00; O 1.05 -3.16 1.22; H 0.83 3.39 0.86"}, "highest_top": {"distance_from_the_lowest_site_Å": 7.2, "film's_bonds_changed_since_then": {"made": {"Si–C": 1}}, "neighbours_Å": "O 2.08, H 2.18", "guest's_Bader_charge_e": -0.06, "cell's_moment_μB": 0, "highest_filled_level": {"over_the_film's_valence_edge_eV": 2.89, "share_on_the_guest": 0.87}, "lowest_empty_level": {"over_the_film's_valence_edge_eV": 5.92, "share_on_the_guest": 0.36}, "film's_strain_energy_eV": 0.68, "atoms_within_3.6_Å_of_the_guest_xyz": "O -1.20 -0.92 1.43; H 1.85 0.30 -1.11; C 1.19 0.72 -1.83; H 0.52 -0.04 -2.24; Si -1.15 -2.39 0.59; H 0.62 1.89 1.88; H 2.59 0.86 0.86; H 0.99 -2.81 -0.61; Si 0.61 2.48 -1.92; O -0.78 2.87 -1.18; C 0.48 -3.18 0.28; O -2.20 -2.28 -0.65; H 1.96 0.76 -2.60; H 1.12 -2.99 1.14; Si -1.93 -0.44 2.81"}, "hops": [{"top_eV": 2.33, "top_is": "the highest point of a pull or a band, as no saddle converged", "neighbours_at_the_top_Å": "H 1.91, H 2.05, C 2.11, Si 2.43", "next_site_eV": 1.04, "neighbours_there_Å": "H 1.52, C 2.03, H 2.03, O 2.46", "guest_moves_Å": 3.0, "film's_largest_move_Å": 2.7, "lesser_sites_passed": 3}, {"top_eV": 2.03, "neighbours_at_the_top_Å": "H 1.57, H 1.75", "next_site_eV": 0.92, "neighbours_there_Å": "H 1.50, C 2.01, O 2.29", "guest_moves_Å": 4.2, "film's_largest_move_Å": 3.2, "lesser_sites_passed": 6}, {"top_eV": 2.43, "top_is": "the highest point of a pull or a band, as no saddle converged", "neighbours_at_the_top_Å": "O 2.08, H 2.18", "next_site_eV": 0.92, "neighbours_there_Å": "H 1.50, C 2.01, O 2.30", "guest_moves_Å": 0.0, "film's_largest_move_Å": 3.0}, {"top_eV": 1.88, "top_is": "the highest point of a pull or a band, as no saddle converged", "neighbours_at_the_top_Å": "H 1.51, C 2.12, H 2.19, O 2.38", "next_site_eV": 1.23, "neighbours_there_Å": "H 1.52, H 1.85, C 2.03, O 2.45", "guest_moves_Å": 1.4, "film's_largest_move_Å": 1.3}, {"top_eV": 1.78, "neighbours_at_the_top_Å": "H 1.50, C 2.09, C 2.22, Si 2.39", "next_site_eV": 0.29, "neighbours_there_Å": "C 1.99, Si 2.22, O 2.42", "guest_moves_Å": 2.7, "film's_largest_move_Å": 2.8, "lesser_sites_passed": 2}, {"top_eV": 1.0, "neighbours_at_the_top_Å": "C 1.97, Si 2.21", "next_site_eV": 0.92, "neighbours_there_Å": "C 1.98, Si 2.21, O 2.53", "guest_moves_Å": 1.3, "film's_largest_move_Å": 2.1, "lesser_sites_passed": 1}], "film's_bonds_changed_at_the_end": {"broken": {"Si–C": 1}, "made": {"Si–C": 1}}, "lasting_change_in_the_film_eV": 0.0}}}, "doubts": ["Some of these results are doubtful; see the notes after them."], "notes_on_the_results": {"doubts": ["The highest top in cell 3 is the highest point of a pull or a band, as no saddle converged, so it's rough.", "In the single step over the highest top in cell 3, one of the film's atoms moves 3.0 Å, and the guest only 0.0 Å. That may be what frees the guest, or a lower chain may avoid it."]}, "run_times": ["further relaxations at one charge, in r²SCAN at the searches' cutoff, in our DFT code, 3 runs (126 atoms): 105 to 113 s each on one H100.", "a stretch of the search for hops, in r²SCAN at the searches' cutoff, in our DFT code, 6 runs (126 atoms): 544 to 1,256 s each on one H100.", "searches for saddles and their ends with a learned potential, and not DFT, 6 runs (126 atoms): 497 to 825 s each on one shared H100.", "saddles from proposed paths, in r²SCAN at the searches' cutoff, in our DFT code, 3 runs (126 atoms): 215 to 282 s each on one H100.", "bands that could complete a lower chain, in r²SCAN at the searches' cutoff, in our DFT code, 3 runs (126 atoms): 40 to 87 s each on one H100.", "single points in r²SCAN, with the search for lower states, in our DFT code, 9 runs (125 to 126 atoms): 232 to 570 s each on 8 vCPUs (AMD EPYC 9755).", "single points in r²SCAN, then r²SCAN+rVV10, then PBEsol, with the search for lower states, in our DFT code, 8 runs (126 atoms): 155 to 230 s each on 8 vCPUs (AMD EPYC 9755).", "single points in HSE06, then DD-PBE0, with the search for lower states, in our DFT code, 8 runs (126 atoms): 30 to 60 s each on one H100.", "relaxations of the film with the guest taken out, in r²SCAN at the searches' cutoff, in our DFT code, 3 runs (125 atoms): 224 to 355 s each on 4 vCPUs (AMD EPYC 9755)."]}